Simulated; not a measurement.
{"formula": "Co2F5", "space_group": "Cc", "property": "effective masses", "method": {"name": "r²SCAN+U without spin–orbit coupling or phonons, as the bare bands' conductivity masses, averaged over each edge's carriers at 300 K", "program": "The DFT code and BoltzTraP2 26.3.1"}, "notes": ["A carrier's mass is the harmonic mean over directions.", "The distance to the next band is the least at one k-point, among the states within 0.1 eV of the edge.", "The masses are averaged over magnetic domains.", "The moments are held in their order, which a real crystal may have lost at 300 K. Another order, even of nearly the same energy, can halve or double a heavy mass.", "Values are capped at 50 mₑ. A heavier mass is only rough, and the interpolation's noise can make it far too light.", "These masses can depend strongly on the U, and with the same U two codes differed by a quarter in one of our tests. Real carriers in such a crystal may hop as small polarons, which are left out.", "Coordinates of k are in the reciprocal axes of the conventional cell.", "The remaining notes are on the crystal's structure and ground state.", "In our tests on five chlorides and bromides, the gap in r²SCAN with a U was up to 1.5 eV too narrow. We have tested no fluoride, whose gap may be several eV too narrow.", "r²SCAN+U can choose the wrong magnetic order, or give one to a crystal that really has none.", "With a U, an order of the d orbitals can distort a crystal far more than it really does."], "caution": "Some of these results are doubtful; see the notes after them.", "values": {"electron_mass_mₑ": "over 50", "electron_masses_by_direction_mₑ": {"along b": 48, "at 8° from the normal to the bc plane": "over 50", "at 8° from c": "over 50"}, "electron_density_of_states_mass_mₑ": 27, "effective_density_of_conduction_states_at_300_K_per_cm3": 3.5e+21, "conduction_bottom_at": "zone-boundary point k = (0.5, 0.5, 0)", "distance_to_the_next_conduction_band_of_its_spin_eV": 0.16, "hole_mass_mₑ": 22, "hole_masses_by_direction_mₑ": {"at 6° from c": 14, "along b": 19, "at 6° from the normal to the bc plane": "over 50"}, "hole_density_of_states_mass_mₑ": 16, "effective_density_of_valence_states_at_300_K_per_cm3": 1.6e+21, "valence_top_at": "zone-boundary point k = (0, 1, 0)", "distance_to_the_next_valence_band_of_its_spin_eV": 0.08}, "structure": {"cell": {"a": 4.821, "b": 9.83, "c": 7.295, "beta": 109.26}, "sites": [["Co", "4a", 0, 0.0231, 0], ["Co", "4a", 0.1394, 0.2735, 0.7813], ["F", "4a", 0.1175, 0.4146, 0.9377], ["F", "4a", 0.2308, 0.1314, 0.6499], ["F", "4a", 0.3311, 0.3265, 0.325], ["F", "4a", 0.3661, 0.1584, 0.0325], ["F", "4a", 0.4572, 0.3987, 0.7482]], "relaxed_in": "r²SCAN+U (U = 2.3 eV on Co)", "starting_structure": "a calculated one from the Open Quantum Materials Database"}, "ground_state": {"method": "r²SCAN+U", "program": "dft", "energy_above_hull_meV_per_atom": 65, "magnetic_order": "antiferromagnetic"}, "notes_on_the_results": {"notes": ["Electrons, whose edge lies at the zone-boundary point k = (0.5, 0.5, 0): 48.1 mₑ along b, 190 at 8° from the normal to the bc plane and 340 at 8° from c, with a harmonic mean of 100. Their density-of-states mass, with all bands and valleys, is 27.0 mₑ. At the edge's own wavevector, the next band of its spin lies 0.23 eV higher. Among the states within 0.1 eV of the edge, that vertical distance falls to about 0.16 eV.", "Holes, whose edge lies at the zone-boundary point k = (0, 1, 0): 13.7 mₑ at 6° from c, 18.8 along b and 88 at 6° from the normal to the bc plane, with a harmonic mean of 21.8. Their density-of-states mass, with all bands and valleys, is 16.3 mₑ. At the edge's own wavevector, the next band of its spin lies 0.27 eV lower. Among the states within 0.1 eV of the edge, that vertical distance falls to about 0.08 eV.", "The gap of these bands, 1.05 eV, is well under HSE06's, 2.06, but HSE06 can overstate the gaps of such compounds, so either may be the nearer.", "The remaining notes are on the crystal's structure and ground state.", "The crystal's relaxation began in space group Fdd2 with 14 atoms in the primitive cell, and didn't keep that symmetry.", "Against the structure on which the magnetic orders were first compared, the lowest one's relaxation shifts atoms by up to 0.10 Å."], "on_the_method": {"known_error": "We have no test on magnets or on bands as narrow as its electrons' and holes', whose masses depend strongly on the functional and the U, and whose real carriers often hop as small polarons."}}, "run_times": {"this_property": ["r²SCAN+U single point with band energies, 4 runs (14 atoms, 280 k-points, spin-polarised): from 48 s (bands at 40 k-points) to 82 s (bands at 320 k-points) on 16 vCPUs (AMD EPYC), summing to 4.5 min.", "BoltzTraP2, band interpolation and Boltzmann transport (14 atoms, 8 bands, 181 irreducible k-points): 7 s on 4 vCPUs (AMD EPYC).", "Together these used 73 vCPU-minutes."]}}